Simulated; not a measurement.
{"formula": "SmMg2H7", "space_group": "P4_12_12", "property": "relaxed structure and formation energy", "method": {"name": "r²SCAN", "program": "our DFT code", "known_error": "On compounds of trivalent lanthanides with 4f in the core in our tests, it missed measured volumes by 1.5% and five formation enthalpies by 0.1 eV per atom on average. Its competing phases and elements may have used any of our builds. Put on one zero, their energies agreed within 0.13 meV per atom in nine of ten, but about one magnetic run in fifty ended in another state."}, "notes": ["A learned potential took the relaxation's first steps, and DFT finished it. No distortion of lower symmetry was looked for, except any that an order of spins or orbitals brings, so the crystal may be unstable against one.", "The hull is built from a list of measured and predicted phases of these elements, in the same method. Most of those were relaxed by a learned potential and then loosely by DFT, which in a few left the potential's cell as it was.", "The formation energy leaves out zero-point energy, which matters with so much hydrogen.", "A label such as H1 counts that element's sites, in the structure's order.", "The formation energy is relative to rhombohedral Sm, hcp Mg and H₂ molecules.", "Our list of phases has no other structure of this formula, so none was compared.", "Sm is calculated as trivalent, with its 4f electrons held in the core, so their moment and levels are left out. Its PAW file is pslibrary's, regenerated with an added f projector that was set by agreement with VASP.", "Holding 4f in the core leaves false steps in formation energy from one lanthanide to the next. The energy above the hull mostly cancels these steps. A frozen 4f shell overstates the lanthanides' contraction. In our r²SCAN tests against measured cells, insulators' volumes were typically 2% too large with Pr or Nd and 1 to 2% too small with Dy to Tm, against 0.5% too large with Y, La or Lu. Sm's empty 4f level may really lie below the conduction band, and narrow the gap.", "The gap in r²SCAN is usually too narrow, unless a real 4f level lies inside it."], "values": {"formation_energy_eV_per_atom": -0.403, "energy_above_hull_meV_per_atom": 33, "band_gap_eV": 2.84, "gap_is_direct": false, "least_direct_gap_eV": 3.12, "density_g_per_cm3": 3.81, "volume_Å3_per_atom": 8.98, "magnetic_order_without_4f_moments": "none", "dimensions_of_bonding": 3, "is_polar": false, "nearest_neighbours_Å": {"Mg–H": 1.91, "Sm–H": 2.27}, "neighbours": {"Sm": "12 H at 2.27 to 2.49 Å", "Mg": "7 H at 1.91 to 2.09 Å", "H1": "4 Mg (2 at 1.95 and 2 at 1.99 Å)", "H2": "1 Mg at 1.91 Å and 2 Sm at 2.27 and 2.42 Å", "H3": "2 Mg at 1.96 and 2.09 Å and 2 Sm at 2.28 and 2.39 Å", "H4": "2 Mg at 2.00 and 2.05 Å (102° apart) and 2 Sm at 2.45 and 2.49 Å"}, "shortest_distances_of_other_pairs_Å": {"Mg–Mg": 3.14, "Sm–Mg": 3.4, "Sm–Sm": 3.89}, "lowest_mixture_of_other_formulas": [{"formula": "MgH2", "space_group": "P4_2/mnm", "share_of_atoms": 0.6, "formation_energy_eV_per_atom": -0.265, "structure_is_from": "the Materials Project"}, {"formula": "SmH3", "space_group": "P-3c1", "share_of_atoms": 0.4, "formation_energy_eV_per_atom": -0.693, "structure_is_from": "the Materials Project"}], "energy_above_that_mixture_meV_per_atom": 33}, "structure": {"cell": {"a": 6.198, "c": 9.351}, "sites": [["Sm", "4a", 0.2275, 0.2275, 0], ["Mg", "8b", 0.0302, 0.738, 0.9006], ["H", "4a", 0.7462, 0.7462, 0], ["H", "8b", 0.0261, 0.9615, 0.3777], ["H", "8b", 0.065, 0.4233, 0.824], ["H", "8b", 0.1586, 0.6909, 0.5041]], "relaxed_in": "r²SCAN", "before_relaxation": {"source": "a calculated one from the Materials Project", "space_group": "P4_12_12", "cell": {"a": 6.218, "c": 9.352}, "sites": [["Sm", "4a", 0.2292, 0.2292, 0], ["Mg", "8b", 0.032, 0.7396, 0.8998], ["H", "4a", 0.7484, 0.7484, 0], ["H", "8b", 0.0234, 0.9597, 0.377], ["H", "8b", 0.0671, 0.4206, 0.822], ["H", "8b", 0.1543, 0.6874, 0.5021]]}}, "notes_on_the_results": {"notes": ["Through its 12 H, Sm shares faces with 4 Sm, edges with 8 Mg, and corners with 4 Mg. Through its 7 H, Mg shares edges with 4 Sm and 4 Mg, and corners with 2 Sm and 2 Mg.", "The relaxed crystal is itself among the listed phases, one from the Materials Project, and the Materials Project or the COD lists a sample in its space group.", "No moments survive from a start with parallel spins.", "The band gap is indirect, from R to a point near k = (0.4, 0.4, 0.11). The least direct gap lies at a point near k = (0.32, 0.32, 0.27). Here k is in the reciprocal axes of the conventional cell."]}, "run_times": {"relaxation_and_ground_state": ["The learned potential PET-OMat, first guess at the structure, which DFT may not use (40 atoms): 12 s on 4 vCPUs (AMD EPYC).", "Our DFT code, r²SCAN single point (40 atoms, 36 k-points, spin-polarised): 37 s on 4 vCPUs (AMD EPYC).", "Our DFT code, r²SCAN single point (40 atoms, 100 k-points): 10 s on 16 vCPUs (AMD EPYC).", "Our DFT code, r²SCAN relaxation (40 atoms, 36 k-points, 7 steps): 12 s on 16 vCPUs (AMD EPYC).", "Our DFT code, r²SCAN single point with band energies, 3 runs (40 atoms, 36 k-points): from 9 s (bands at 11 k-points) to 14 s (bands at 43 k-points) on 16 vCPUs (AMD EPYC), summing to 36 s.", "Together these used 19 vCPU-minutes."]}}